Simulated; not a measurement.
{"material": "amorphous Lu₁O₁.₂₉N₀.₁₄ on GaN", "family": "amorphous insulators on GaN and silicon carbide", "design": {"channel": "GaN", "host": "Lu", "guest": null, "share": 0.3, "nitrogen": 0.1}, "what": "one cell of amorphous Lu₁O₁.₂₉N₀.₁₄", "formula": "Lu42N6O54", "method": "Quenched from the melt with the learned potential PET-MAD, which also gave the vibrations, and relaxed with its cell in r²SCAN (our DFT code). The gap with vibrations is from one snapshot, so its difference from the gap at rest is noisy. A gap is at Γ. It passes over one filled level for every 20 anions, and up to as many empty ones that are spread over fewer than ten atoms. The optical permittivity is from r²SCAN in VASP.", "check_against_measurements": {"summary": "Barriers for holes were compared with 18 photoemission values from three groups, mostly of simple oxides on GaN. A change of insulator within one group's values was 0.63 eV off, against 1.03 eV for predicting no change, but among the metal oxides alone it was hardly better than predicting no change. Barriers for electrons failed the same check (1.6 eV off, no better than no change), and oxynitrides, the interface's own dipole and the other properties are unchecked.", "properties": {"barrier for holes": {"bar": "missed, with an error in a change of 0.63 eV, where 0.5 was allowed and predicting no change gives 1.03", "least_change_taken_as_resolved": "0.65 eV"}}, "failed": {"barrier for electrons": "an error in a change of 1.63 eV, against a bar of 0.50 and 1.60 for predicting no change"}}, "known_limit": "Against 12 measured cases on GaN and SiC, ten of this method's conduction edges were within about 0.8 eV, as often high as low. MgO's was about 3 eV too low, and that of an oxide of Al and Ti 1.5 eV too high. So a change in the barrier for electrons between insulators was no better than predicting none.", "caveats": ["By our own rule, a cell is partly crystallised if its cations' strongest Bragg peak is over half a perfect crystal's. Glassy ones have 0.15 to 0.4 of it, and some lie between.", "The hybrid's gaps of these glasses can miss those of real films by about 2 eV either way. Silica's is 9.9 eV against a measured 8.9 (Afanas'ev and Stesmans, 2000), and MgO's barriers on GaN are 2.3 eV for holes and 0.1 for electrons, against a measured 1.2 and 2.8 (Supardan and colleagues, 2019)."], "quench_ps": 13.8, "partly_crystallised": false, "density_g_cm3": 9.335, "optical_permittivity_zz": 3.946, "gap_ev": {"r2scan": 2.843, "hse06": 3.685, "dielectric_dependent_pbe0": 4.433, "dielectric_dependent_pbe0_with_vibrations": 4.24}, "cations": {"Lu": {"anions_around": 5.762, "median_bond_angstrom": 2.227}}, "largest_force_left_ev_angstrom": 0.02, "structure_from_learned_potential": {"lattice_angstrom": [[11.376, 0.0, 0.0], [0.0, 11.376, 0.0], [0.0, 0.0, 11.376]], "sites_fractional": [["Lu", 0.059, 0.2991, 0.7044], ["O", 0.7926, 0.4035, 0.5114], ["Lu", 0.4391, 0.1369, 0.2461], ["O", 0.0807, 0.2224, 0.2805], ["Lu", 0.8156, 0.137, 0.8829], ["O", 0.1044, 0.8055, 0.9552], ["N", 0.7007, 0.1351, 0.5519], ["O", 0.458, 0.7427, 0.8274], ["O", 0.6601, 0.2512, 0.838], ["Lu", 0.0661, 0.9844, 0.8721], ["Lu", 0.2727, 0.7933, 0.8528], ["Lu", 0.8389, 0.8292, 0.8299], ["O", 0.168, 0.3405, 0.0247], ["O", 0.2153, 0.6093, 0.8412], ["Lu", 0.8751, 0.5446, 0.6411], ["O", 0.0268, 0.1975, 0.5348], ["O", 0.3835, 0.2737, 0.8934], ["Lu", 0.5261, 0.182, 0.961], ["Lu", 0.7729, 0.6311, 0.1389], ["O", 0.4491, 0.4807, 0.3821], ["O", 0.1685, 0.6795, 0.523], ["O", 0.215, 0.354, 0.4308], ["Lu", 0.8839, 0.0858, 0.6022], ["Lu", 0.255, 0.0429, 0.6851], ["Lu", 0.693, 0.1097, 0.3566], ["O", 0.8397, 0.2147, 0.3001], ["Lu", 0.2356, 0.1789, 0.9562], ["Lu", 0.5419, 0.9052, 0.8129], ["O", 0.109, 0.0504, 0.0544], ["O", 0.0725, 0.5634, 0.0596], ["O", 0.026, 0.4652, 0.5657], ["O", 0.5423, 0.3863, 0.5973], ["N", 0.6259, 0.7657, 0.1165], ["O", 0.8694, 0.7232, 0.9885], ["Lu", 0.2206, 0.878, 0.3679], ["Lu", 0.9491, 0.3296, 0.4178], ["O", 0.9903, 0.4515, 0.2877], ["Lu", 0.7297, 0.7769, 0.5576], ["Lu", 0.268, 0.9516, 0.092], ["Lu", 0.4782, 0.4205, 0.2037], ["Lu", 0.1881, 0.1612, 0.4235], ["O", 0.3595, 0.5586, 0.6082], ["Lu", 0.3151, 0.4469, 0.9218], ["N", 0.3713, 0.535, 0.0882], ["O", 0.5899, 0.3237, 0.0643], ["Lu", 0.0284, 0.6148, 0.379], ["Lu", 0.0439, 0.8208, 0.5898], ["Lu", 0.2219, 0.6551, 0.1249], ["Lu", 0.9873, 0.8337, 0.1022], ["O", 0.443, 0.9898, 0.69], ["O", 0.6883, 0.8541, 0.3944], ["O", 0.1581, 0.8819, 0.7282], ["O", 0.1589, 0.8277, 0.1908], ["O", 0.0487, 0.8139, 0.3961], ["O", 0.8739, 0.2367, 0.729], ["O", 0.8806, 0.9122, 0.5344], ["O", 0.9123, 0.708, 0.2338], ["O", 0.3403, 0.1761, 0.5549], ["N", 0.9457, 0.7094, 0.7269], ["O", 0.8018, 0.4746, 0.0379], ["O", 0.3837, 0.7797, 0.3512], ["O", 0.7172, 0.4907, 0.742], ["Lu", 0.6312, 0.4779, 0.4359], ["Lu", 0.6713, 0.424, 0.9113], ["O", 0.8731, 0.9647, 0.213], ["Lu", 0.5295, 0.5665, 0.698], ["O", 0.3458, 0.2949, 0.2286], ["O", 0.9044, 0.9959, 0.7645], ["Lu", 0.3539, 0.3654, 0.5572], ["Lu", 0.7183, 0.9349, 0.0821], ["O", 0.5952, 0.2589, 0.2983], ["O", 0.1771, 0.9878, 0.5167], ["Lu", 0.8745, 0.846, 0.3559], ["O", 0.509, 0.5146, 0.8826], ["O", 0.8874, 0.9605, 0.9802], ["O", 0.6071, 0.0239, 0.1956], ["O", 0.6744, 0.4976, 0.2489], ["O", 0.2014, 0.5798, 0.2958], ["O", 0.3942, 0.0956, 0.0687], ["O", 0.5081, 0.0277, 0.3951], ["Lu", 0.3328, 0.619, 0.4266], ["Lu", 0.707, 0.3035, 0.6533], ["O", 0.2777, 0.0342, 0.2814], ["O", 0.8689, 0.6676, 0.4869], ["Lu", 0.7469, 0.3304, 0.174], ["N", 0.8732, 0.2366, 0.0389], ["Lu", 0.967, 0.1294, 0.1653], ["O", 0.9973, 0.4564, 0.8223], ["Lu", 0.9858, 0.3969, 0.0032], ["Lu", 0.5107, 0.0971, 0.5596], ["Lu", 0.4868, 0.6703, 0.0088], ["Lu", 0.0256, 0.6384, 0.8931], ["N", 0.1319, 0.1477, 0.796], ["O", 0.6455, 0.0203, 0.9266], ["O", 0.6148, 0.6317, 0.5422], ["O", 0.2827, 0.981, 0.895], ["Lu", 0.1737, 0.5533, 0.6636], ["O", 0.6819, 0.8253, 0.7324], ["O", 0.3423, 0.7837, 0.0373], ["Lu", 0.1792, 0.386, 0.2432], ["Lu", 0.5423, 0.8595, 0.2883], ["O", 0.234, 0.383, 0.7061]]}, "structure_after_r2scan": {"lattice_angstrom": [[11.237, -0.265, -0.248], [-0.265, 11.314, -0.377], [-0.248, -0.377, 11.633]], "sites_fractional": [["Lu", 0.0623, 0.2991, 0.7301], ["O", 0.7913, 0.3909, 0.5082], ["Lu", 0.4338, 0.1493, 0.2437], ["O", 0.0741, 0.2128, 0.3137], ["Lu", 0.7952, 0.1347, 0.878], ["O", 0.1161, 0.8247, 0.9613], ["N", 0.7119, 0.1255, 0.5424], ["O", 0.4588, 0.7489, 0.8239], ["O", 0.6347, 0.2367, 0.8202], ["Lu", 0.0499, 0.9889, 0.8722], ["Lu", 0.2787, 0.8109, 0.8608], ["Lu", 0.8285, 0.8104, 0.8289], ["O", 0.1008, 0.3061, 0.0968], ["O", 0.2174, 0.6259, 0.8274], ["Lu", 0.8638, 0.5477, 0.6233], ["O", 0.0267, 0.1952, 0.5525], ["O", 0.3666, 0.2865, 0.9155], ["Lu", 0.4964, 0.1585, 0.946], ["Lu", 0.7597, 0.6319, 0.1381], ["O", 0.451, 0.489, 0.3601], ["O", 0.1734, 0.6771, 0.5168], ["O", 0.2291, 0.3524, 0.4481], ["Lu", 0.8835, 0.0806, 0.6115], ["Lu", 0.2711, 0.0482, 0.7024], ["Lu", 0.6936, 0.1244, 0.3518], ["O", 0.8363, 0.2255, 0.2907], ["Lu", 0.2223, 0.205, 0.002], ["Lu", 0.5362, 0.9127, 0.7813], ["O", 0.1068, 0.0523, 0.0573], ["O", 0.0707, 0.5819, 0.0629], ["O", 0.0212, 0.4519, 0.598], ["O", 0.5444, 0.3235, 0.5556], ["N", 0.6313, 0.7735, 0.1143], ["O", 0.8699, 0.708, 0.9792], ["Lu", 0.2316, 0.8804, 0.3783], ["Lu", 0.9519, 0.3251, 0.4312], ["O", 0.9924, 0.4467, 0.307], ["Lu", 0.7391, 0.7706, 0.5414], ["Lu", 0.2493, 0.9518, 0.1129], ["Lu", 0.47, 0.4324, 0.1787], ["Lu", 0.1804, 0.1536, 0.4516], ["O", 0.3841, 0.5634, 0.6076], ["Lu", 0.3345, 0.463, 0.8874], ["N", 0.3777, 0.5478, 0.0664], ["O", 0.5754, 0.3134, 0.055], ["Lu", 0.029, 0.6284, 0.3583], ["Lu", 0.0501, 0.8181, 0.5891], ["Lu", 0.2336, 0.6549, 0.134], ["Lu", 0.9826, 0.8289, 0.0948], ["O", 0.453, 0.9709, 0.6372], ["O", 0.6913, 0.84, 0.3829], ["O", 0.1595, 0.8937, 0.743], ["O", 0.1568, 0.8207, 0.2015], ["O", 0.0532, 0.8235, 0.3983], ["O", 0.8711, 0.2339, 0.74], ["O", 0.8881, 0.9063, 0.5352], ["O", 0.9069, 0.7141, 0.2312], ["O", 0.3334, 0.1778, 0.5804], ["N", 0.9484, 0.7077, 0.7289], ["O", 0.7864, 0.4708, 0.0382], ["O", 0.3889, 0.7777, 0.3486], ["O", 0.7168, 0.4836, 0.7429], ["Lu", 0.625, 0.4452, 0.4198], ["Lu", 0.6569, 0.4112, 0.9038], ["O", 0.8811, 0.9722, 0.2074], ["Lu", 0.5578, 0.6094, 0.7057], ["O", 0.335, 0.3002, 0.2007], ["O", 0.8827, 0.9886, 0.7684], ["Lu", 0.3633, 0.3647, 0.5758], ["Lu", 0.7168, 0.9457, 0.0774], ["O", 0.5925, 0.2708, 0.2994], ["O", 0.1821, 0.9811, 0.5324], ["Lu", 0.8809, 0.8641, 0.3483], ["O", 0.5147, 0.5244, 0.8658], ["O", 0.8825, 0.9463, 0.9781], ["O", 0.6059, 0.0318, 0.1924], ["O", 0.6703, 0.4987, 0.2418], ["O", 0.2087, 0.574, 0.2933], ["O", 0.3733, 0.0954, 0.0724], ["O", 0.5057, 0.0379, 0.3806], ["Lu", 0.3444, 0.6185, 0.4275], ["Lu", 0.7125, 0.2989, 0.6491], ["O", 0.2721, 0.0396, 0.2927], ["O", 0.8886, 0.6665, 0.4835], ["Lu", 0.7347, 0.3274, 0.1651], ["N", 0.8505, 0.2324, 0.0365], ["Lu", 0.9693, 0.1487, 0.1614], ["O", 0.0185, 0.4419, 0.8551], ["Lu", 0.9697, 0.4071, 0.0216], ["Lu", 0.5115, 0.11, 0.5467], ["Lu", 0.4876, 0.691, 0.0009], ["Lu", 0.0331, 0.6344, 0.8881], ["N", 0.1397, 0.1504, 0.8233], ["O", 0.6393, 0.0146, 0.9199], ["O", 0.6493, 0.601, 0.5437], ["O", 0.3798, 0.9929, 0.8529], ["Lu", 0.1818, 0.5564, 0.6526], ["O", 0.6689, 0.7847, 0.7174], ["O", 0.3476, 0.8023, 0.0452], ["Lu", 0.1752, 0.3754, 0.2689], ["Lu", 0.5429, 0.8646, 0.2792], ["O", 0.2452, 0.3949, 0.7176]]}, "run_times": ["r²SCAN and HSE06 on the channel's crystal in our DFT code (4 atoms): 11 s on 16 vCPUs (Intel Xeon).", "melt, quench and vibrations of the glass with PET-MAD, 6 runs (102 atoms): 1,807 to 3,813 s each on 4 vCPUs (AMD EPYC).", "r²SCAN relaxation of the glass in our DFT code, 6 runs (102 atoms): 217 to 695 s each on 16 vCPUs (AMD EPYC).", "levels of the glass in our DFT code, once with HSE06 and twice with dielectric-dependent PBE0, 6 runs (102 atoms): 584 to 1,230 s each on 16 vCPUs (AMD EPYC, Intel Xeon).", "melt and quench of the insulator on the channel with PET-MAD, 10 runs (281 atoms): 1,352 to 1,628 s each on 16 vCPUs (AMD EPYC).", "r²SCAN relaxation of the stack in our DFT code, 10 runs (371 atoms): 505 to 1,163 s each on 16 vCPUs (AMD EPYC, Intel Xeon)."]}